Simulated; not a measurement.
{"formula": "Na3Bi2MnS6", "space_group": "C2/m", "property": "effective masses", "method": {"name": "r²SCAN without spin–orbit coupling or phonons, as the bare bands' conductivity masses, averaged over each edge's carriers at 300 K", "program": "The DFT code and BoltzTraP2 26.3.1", "known_error": "Our tests don't cover masses that fail their checks, or that are from a gap under 0.1 eV."}, "notes": ["Carrier masses, by BoltzTraP2 on the DFT code's bands in r²SCAN without spin–orbit coupling, whose gap is 0.09 eV. They are averaged over the carriers in all of a band edge's valleys at 300 K, with one relaxation time. Below, k is in the reciprocal axes of the conventional cell. The figures in these notes are only a guide, and aren't given as values.", "The remaining notes are on the crystal's structure and ground state.", "Without spin–orbit coupling, the gap in r²SCAN of a compound of Pb, Bi or Po can be far wider than the real one, as it is in PbTe and Bi₂Te₃.", "r²SCAN can choose the wrong magnetic order, or give one to a crystal that really has none."], "caution": "Some of these results are doubtful; see the notes after them.", "structure": {"cell": {"a": 6.783, "b": 11.845, "c": 7.016, "beta": 108.84}, "sites": [["Na", "2a", 0, 0, 0], ["Na", "4g", 0, 0.3284, 0], ["Bi", "4h", 0, 0.1695, 0.5], ["Mn", "2d", 0, 0.5, 0.5], ["S", "4i", 0.2841, 0, 0.7128], ["S", "8j", 0.2324, 0.3454, 0.7312]], "relaxed_in": "r²SCAN", "starting_structure": "a calculated one from the Alexandria database"}, "values": {"electron_mass_mₑ": null, "hole_mass_mₑ": null}, "ground_state": {"method": "r²SCAN", "program": "dft", "energy_above_hull_meV_per_atom": 48, "magnetic_order": "ferromagnetic", "kind_of_order_is_decided_in_this_method": false}, "notes_on_the_results": {"notes": ["Electrons, whose edge lies at a point near k = (0.33, 0, −0.29): 0.81 mₑ at 7° from the normal to the bc plane, 1.19 along b and 1.76 at 7° from c, with a harmonic mean of 1.14. Their density-of-states mass, that of one band with both spins which would hold as many carriers as all their valleys do, is 1.17 mₑ. At the edge's own wavevector, the next band of its spin lies 2.58 eV higher. Among the states within 0.1 eV of the edge, that vertical distance falls to about 2.19 eV. The other spin's edge lies about 1.85 eV higher.", "Holes, whose edge lies at a point near k = (0.17, 0, 0.19): 0.86 mₑ along b, 1.36 at 9° from [101] and 3.16 at 11° from [10−1], with a harmonic mean of 1.36. Their density-of-states mass, that of one band with both spins which would hold as many carriers as all their valleys do, is 2.03 mₑ. At the edge's own wavevector, the next band of its spin lies 0.42 eV lower. Among the states within 0.1 eV of the edge, that vertical distance falls to about 0.09 eV. The other spin's edge lies about 0.14 eV lower.", "With a gap under 0.1 eV the masses are unsure, since a slight error in the levels could close it, or change a light mass greatly.", "The remaining notes are on the crystal's structure and ground state.", "The magnetic order is undecided, since the lowest states are too close to rank with confidence.", "The gap depends on the order: in r²SCAN and on the same k-points, another state, with opposed spins and no net moment, has a gap that is 0.19 eV wider."]}, "run_times": {"this_property": ["r²SCAN single point with band energies, 7 runs (12 atoms, 192 k-points, spin-polarised): from 18 s (bands at 2 k-points) to 2.9 min (bands at 320 k-points) on 16 vCPUs (Intel Xeon), summing to 6.4 min.", "BoltzTraP2, band interpolation and Boltzmann transport (12 atoms, 6 bands, 554 irreducible k-points): 29 s on 4 vCPUs (AMD EPYC).", "Together these used 1.7 vCPU-hours."]}}